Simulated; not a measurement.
{"formula": "Eu3Ag2", "space_group": "P4/mbm", "property": "plasma frequency and Fermi velocity", "method": {"name": "r²SCAN", "program": "The DFT code and BoltzTraP2 26.3.1", "known_error": "In our tests on 28 metals, its plasma frequencies missed the measured ones by 13% in the median and were mostly too high, most of all in the magnets Fe and FeSn, at 1.7 and 2.6 times the measured."}, "notes": ["BoltzTraP2 interpolated the bands from 462 irreducible k-points. The sums over the Fermi surface are at 300 K, without spin–orbit coupling. The plasma frequency is Drude's, unscreened. All electrons are taken to have one mean free path λ, which isn't calculated. Correlations that make electrons heavier are left out.", "These are the figures of the magnetic order that is given, and can change much with that order.", "The remaining notes are on the crystal's structure and ground state.", "r²SCAN puts Eu's filled 4f levels too high, which narrows the gap of a compound of divalent Eu or closes it, and its volume can be 5% too small.", "r²SCAN can choose the wrong magnetic order in a metal."], "caution": "The crystal's structure or ground state is in some doubt; see the notes after the results.", "values": {"plasma_frequency_eV": 2.54, "rms_fermi_velocity_1e5_m_per_s": 3.04, "resistivity_times_mean_free_path_1e-16_ohm_m2": 27.0, "lowest_plasma_frequency_eV": 2.3, "highest_plasma_frequency_eV": 2.95, "resistivity_times_mean_free_path_along_best_axis_1e-16_ohm_m2": 21.2, "resistivity_times_mean_free_path_along_worst_axis_1e-16_ohm_m2": 31.3, "spin_polarisation_of_current_percent": -25}, "structure": {"cell": {"a": 8.396, "c": 4.357}, "sites": [["Eu", "2a", 0, 0, 0], ["Eu", "4h", 0.1662, 0.6662, 0.5], ["Ag", "4g", 0.377, 0.877, 0]], "relaxed_in": "r²SCAN", "starting_structure": "a measured one from the Crystallography Open Database"}, "ground_state": {"method": "r²SCAN", "program": "dft", "energy_above_hull_meV_per_atom": 2, "magnetic_order": "ferromagnetic"}, "notes_on_the_results": {"notes": ["The plasma frequency is 2.30 eV in the ab plane and 2.95 along c, with a root mean square of 2.54.", "The resistivity times λ is 31.3 × 10⁻¹⁶ Ω m² in the ab plane and 21.2 along c, with a harmonic mean of 27.0.", "The mean plasma frequency is 1.55 eV for the majority spin and 2.01 eV for the minority spin, which add in squares. In these sums the two spins have 0.58 and 0.23 states per eV and atom, with root-mean-square velocities of 2.20 and 4.49 × 10⁵ m/s. With one relaxation time, the current's spin polarisation is 25%, in favour of the minority spin.", "The remaining notes are on the crystal's structure and ground state.", "Learned potentials relaxed some other structures of this formula and put them higher, and DFT didn't calculate them, so one may still be lower."]}, "run_times": {"this_property": ["r²SCAN single point with band energies, 11 runs (10 atoms, 300 k-points, spin-polarised): from 28 s (bands at 36 k-points) to 81 s (bands at 231 k-points) on 16 vCPUs (AMD EPYC), summing to 9.5 min.", "BoltzTraP2, band interpolation and Boltzmann transport, 4 runs (10 atoms): from 5 s (23 bands, 36 irreducible k-points) to 8 s (23 bands, 462 irreducible k-points) on 4 vCPUs (Intel Xeon), summing to 24 s.", "Together these used 2.6 vCPU-hours."]}}